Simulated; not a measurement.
{"formula": "Sr3EuRhO6", "space_group": "R-3c", "property": "surface energy and band edges", "of": {"face": "(0 2 -2 1)", "terminations": ["O (out of SrEuO2), with O at 0.39 Å, Sr2Rh at 1.02 Å, O at 1.33 Å, O at 1.64 Å and SrEuO2 at 2.01 Å beneath it as cut", "O, with SrEuO (out of SrEuO2) at 0.68 Å and O at 1.05 Å beneath it as cut"]}, "method": {"name": "r²SCAN on a slab, with HSE06 for the band edges that are marked so", "program": "dft", "known_error": "Magnets with a gap are untested, and on ten faces of other crystals ionisation energies were on average 0.8 eV too low in r²SCAN and 0.4 eV off in HSE06, and up to 1.7 and 1.1 too low."}, "notes": ["The slab was started in the crystal's magnetic order, and no other was tried at the face.", "Its f electrons can settle in other orbitals than the crystal's, which isn't checked directly. In our tests that moved a metal's surface energy by about 0.1 J/m², and made an oxide's far too high.", "The band edges given are the crystal's own.", "The surface stress is rough: in our test on one face of a metal, it went from 0.8 to 1.9 N/m with the mesh and the thickness.", "The moments are sizes, for each element's outermost atoms, however deep those lie. Each is within a sphere whose radius is about 0.4 of its atom's shortest bond, so a change in that bond at the face changes the value by that alone.", "The cut isn't flat, but goes round some atoms.", "The cut breaks 25.1 Sr–O (2.55 to 2.75 Å), 2.5 Eu–O (2.33 Å) and 1.3 Rh–O (2.08 Å) bonds per nm², for the two new faces together.", "The slab's two sides differ, so its energy and stress are their means, and any pair of numbers is in the order of the terminations.", "The slab's atoms weren't shaken in DFT, so any distortion that orders the orbitals at the face may have been missed. In our tests with a U on six faces whose ions have a choice of orbitals, shaking lowered two surface energies, by 12 and 23%.", "The slab is bare and stoichiometric. A learned potential (PET-OMat) chose its cut and starting positions, from which r²SCAN relaxed it, with its middle held. A reconstruction may have been missed.", "The remaining notes are on the crystal's structure and ground state.", "r²SCAN puts Eu's filled 4f levels too high, which narrows the gap of a compound of divalent Eu or closes it, and its volume can be 5% too small. It also binds trivalent Eu too weakly, by about 0.6 eV for each Eu atom beyond its usual error, in our test against measurement.", "Beside the open 4f shell of trivalent Ce, Eu or Yb, the gap in r²SCAN usually opens at the 4f levels, and was 4 to 8 times too narrow in our tests on five oxides.", "r²SCAN can choose the wrong magnetic order, or give one to a crystal that really has none."], "caution": "Some of these results are doubtful; see the notes after them.", "structure": {"cell": {"a": 9.801, "c": 11.447}, "sites": [["Sr", "18e", 0.3695, 0, 0.25], ["Eu", "6a", 0, 0, 0.25], ["Rh", "6b", 0, 0, 0], ["O", "36f", 0.0247, 0.1819, 0.392]], "relaxed_in": "r²SCAN", "starting_structure": "a calculated one from the Materials Project", "slab": {"atoms": 110, "thickness_A": 19.9, "surface_cell": {"a": 9.5, "b": 9.5, "gamma": 117.9}}}, "values": {"mean_surface_energy_J_per_m2": 1.34, "ionisation_energy_eV": [3.68, 3.26], "electron_affinity_eV": [3.29, 2.87], "ionisation_energy_hse06_eV": [5.37, 4.17], "electron_affinity_hse06_eV": [3.0, 1.8], "work_function_eV": [3.34, 2.92], "mean_tensile_surface_stress_averaged_over_directions_N_per_m": 0.3, "outer_atoms_move_out_from_slab_middle_A": [{"O": -0.11}, {"O": -0.14}], "moment_within_spheres_of_topmost_atoms_μB": [{"Eu": 6.06}, {"Eu": 6.06}], "their_moment_within_spheres_in_the_crystal_μB": [{"Eu": 6.05}, {"Eu": 6.05}]}, "ground_state": {"method": "r²SCAN", "program": "dft", "energy_above_hull_meV_per_atom": 0, "magnetic_order": "antiferromagnetic"}, "notes_on_the_results": {"notes": ["The slab has no gap. That may be because its faces have states of their own or charge passes between them, but also because its d or f electrons have filled other orbitals than in the crystal, so all its values are doubtful.", "HSE06 was run on a mesh that is coarse for a slab with no gap, so its band edges are less sure.", "HSE06 changes the step in potential across the face by 0.8 eV, far more than usual, so its band edges are less sure.", "Another cut of this face gives 1.38 J/m², as the mean of its two sides.", "The remaining notes are on the crystal's structure and ground state.", "Its Eu has a moment of about 6 μB, which marks it as trivalent, or nearly so. The real trivalent ion has no moment in its ground state, since its orbital moment, which is left out here, cancels its spin. r²SCAN also puts its one empty majority-spin 4f level at or just above the Fermi level, which closes any real gap or makes it far too narrow."]}, "run_times": {"this_property": ["The learned potential PET-OMat, first guess at the structure, which DFT may not use (22 atoms): 15 s on 4 vCPUs (AMD EPYC).", "The learned potential PET-OMat, screening and relaxations of candidate slabs, 4 runs: from 48 s (at most 96 atoms, 1 face) to 5.1 min (at most 96 atoms, 10 faces) on 16 vCPUs, summing to 12 min.", "r²SCAN relaxation in a fixed cell, 11 runs (spin-polarised, cell with vacuum): from 1.9 min (44 atoms, 16 k-points, 5 steps) to 19 min (110 atoms, 16 k-points, 7 steps) on 16 vCPUs (AMD EPYC), summing to 77 min.", "r²SCAN single point, 22 runs (spin-polarised): from 19 s (22 atoms, 5×5×5 k-mesh) to 19 min (110 atoms, 36 k-points, cell with vacuum) on 16 vCPUs, summing to 2.5 h.", "r²SCAN single point (22 atoms, 81 k-points, spin-polarised): 68 s on 4 vCPUs (AMD EPYC).", "r²SCAN single point with band energies, 2 runs (110 atoms, spin-polarised, cell with vacuum): 6.2 min (15 k-points, bands at 17 k-points) and 16 min (36 k-points, bands at 14 k-points) on 16 vCPUs (AMD EPYC).", "r²SCAN single point with band energies, 2 runs (22 atoms, bands at 1 k-point, spin-polarised): 17 s (3×3×3 k-mesh) and 27 s (54 k-points) on 4 vCPUs (AMD EPYC).", "HSE06 single point with band energies (22 atoms, 3×3×3 k-mesh, bands at 4 k-points, spin-polarised): 95 s on 16 vCPUs (AMD EPYC).", "HSE06 single point (66 atoms, 6 k-points, spin-polarised, cell with vacuum): 8.9 min on 16 vCPUs (AMD EPYC).", "HSE06 single point, 2 runs (66 atoms, 9 k-points, spin-polarised, cell with vacuum): 11 to 14 min each on 32 vCPUs (AMD EPYC).", "HSE06 single point, unfinished (44 atoms, 9 k-points, spin-polarised, cell with vacuum): 5.0 h on 16 vCPUs (AMD EPYC).", "Together these used 165 vCPU-hours.", "These runs were for 4 cuts of its faces together."]}}